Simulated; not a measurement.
{"formula": "TiSn(PO4)2", "space_group": "P2_1/m", "property": "spin–orbit splittings at the band edges", "method": {"name": "r²SCAN with spin–orbit coupling", "program": "dft", "known_error": "In our tests on 11 semiconductors with no atom heavier than tellurium, r²SCAN's split-off energies were typically 5% under the measured ones (in Carrier and Wei, arXiv:cond-mat/0403409), while its gaps are usually too narrow, and its spin splittings have had only one test against measurement (Sakano et al., arXiv:1205.3005)."}, "notes": ["The bands, and so the gap, were made self-consistent with spin–orbit coupling, with no atom moved.", "The crystal has an inversion, which with time reversal keeps every level twofold, so no band's spins are split.", "Coordinates of k are in the reciprocal axes of the conventional cell.", "The remaining notes are on the crystal's structure and ground state.", "The gap in r²SCAN is typically 20 to 30% too narrow, by our tests."], "values": {"r²SCAN_gap_without_the_coupling_eV": 2.22, "r²SCAN_gap_with_the_coupling_eV": 2.22, "valence_top_at": "near k = (0.5, 0.46, −0.04)", "conduction_bottom_at": "zone-boundary point k = (0.5, 0, 0)", "valence_spin_splitting_meV": 0, "valence_spin_splitting_coefficient_α_eV_Å": 0, "conduction_spin_splitting_meV": 0, "conduction_spin_splitting_coefficient_α_eV_Å": 0}, "structure": {"cell": {"a": 4.99, "b": 6.25, "c": 10.517, "beta": 100.52}, "sites": [["Ti", "2e", 0.1625, 0.25, 0.2021], ["Sn", "2e", 0.2719, 0.25, 0.6803], ["P", "2e", 0.8072, 0.25, 0.3752], ["P", "2e", 0.8806, 0.25, 0.8991], ["O", "2e", 0.1642, 0.25, 0.8662], ["O", "2e", 0.4986, 0.25, 0.3234], ["O", "2e", 0.867, 0.25, 0.5186], ["O", "2e", 0.9079, 0.25, 0.0488], ["O", "4f", 0.0543, 0.5675, 0.692], ["O", "4f", 0.28, 0.546, 0.1536]], "relaxed_in": "r²SCAN", "starting_structure": "a calculated one from the Alexandria database"}, "ground_state": {"method": "r²SCAN", "program": "dft", "energy_above_hull_meV_per_atom": 73, "magnetic_order": "none"}, "notes_on_the_results": {"notes": ["Without the coupling, neither edge is a threefold level that lies clear of the other bands, so no split-off energy is given."]}, "run_times": {"this_property": ["r²SCAN+SOC single point with band energies (24 atoms, 30 k-points, with a search for the band edges over many further k-points): 23 s on 16 vCPUs (AMD EPYC)."]}}